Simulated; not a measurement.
{"formula": "SrIn2(P2O7)2", "space_group": "C2/c", "property": "electric field gradients and quadrupole couplings", "method": {"name": "r²SCAN", "program": "dft", "known_error": "In our tests on 74 crystals, 83 quadrupole couplings of various elements lay typically 10% from the measured ones, and within 25% four times in five, though small ones can be far off."}, "notes": ["The gradients are for atoms at rest. Vzz is the tensor's principal value of largest size. A coupling is the size of eQVzz/h, for the isotope's tabulated quadrupole moment Q (Stone, IAEA, INDC(NDS)-0833, 2021). A site's number counts its element's sites in the structure's order.", "Spin–orbit coupling is left out, which can move the gradients at and beside In. In our tests it moved some heavy elements' by next to nothing, and Bi's in Bi₂Se₃ by over half.", "The remaining notes are on the crystal's structure and ground state.", "The gap in r²SCAN is typically 20 to 30% too narrow, by our tests."], "caution": "Some of these results are doubtful; see the notes after them.", "values": {"sites": {"Sr": {"Vzz_1e21_V_per_m2": -3.16, "asymmetry": 0.95, "isotope": "87Sr", "quadrupole_coupling_size_MHz": 23.3, "highest_NQR_line_MHz": 3.58}, "In": {"Vzz_1e21_V_per_m2": 3.78, "asymmetry": 0.33, "Vzz_axis": "at 60° to its shortest bond (to O)", "isotope": "115In", "quadrupole_coupling_size_MHz": 70.5, "highest_NQR_line_MHz": 11.7}, "P1": {"Vzz_1e21_V_per_m2": 4.57, "asymmetry": 0.21}, "P2": {"Vzz_1e21_V_per_m2": 5.09, "asymmetry": 0.33}, "O1": {"Vzz_1e21_V_per_m2": 8.67, "asymmetry": 0.77, "isotope": "17O", "quadrupole_coupling_size_MHz": 5.37, "highest_NQR_line_MHz": 1.48}, "O2": {"Vzz_1e21_V_per_m2": 9.32, "asymmetry": 0.57, "isotope": "17O", "quadrupole_coupling_size_MHz": 5.77, "highest_NQR_line_MHz": 1.64}, "O3": {"Vzz_1e21_V_per_m2": 8.63, "asymmetry": 0.8, "isotope": "17O", "quadrupole_coupling_size_MHz": 5.34, "highest_NQR_line_MHz": 1.46}, "O4": {"Vzz_1e21_V_per_m2": 9.68, "asymmetry": 0.57, "isotope": "17O", "quadrupole_coupling_size_MHz": 5.99, "highest_NQR_line_MHz": 1.7}, "O5": {"Vzz_1e21_V_per_m2": 9.42, "asymmetry": 0.46, "isotope": "17O", "quadrupole_coupling_size_MHz": 5.83, "highest_NQR_line_MHz": 1.68}, "O6": {"Vzz_1e21_V_per_m2": 12.7, "asymmetry": 0.55, "isotope": "17O", "quadrupole_coupling_size_MHz": 7.88, "highest_NQR_line_MHz": 2.24}, "O7": {"Vzz_1e21_V_per_m2": 11.1, "asymmetry": 0.09, "isotope": "17O", "quadrupole_coupling_size_MHz": 6.86, "highest_NQR_line_MHz": 2.06}}}, "structure": {"cell": {"a": 16.398, "b": 6.59, "c": 10.183, "beta": 92.24}, "sites": [["Sr", "4e", 0, 0.2194, 0.25], ["In", "8f", 0.1169, 0.2922, 0.6193], ["P", "8f", 0.0785, 0.302, 0.923], ["P", "8f", 0.1774, 0.0325, 0.3572], ["O", "8f", 0.0061, 0.1587, 0.9023], ["O", "8f", 0.0733, 0.4144, 0.0528], ["O", "8f", 0.0877, 0.4369, 0.803], ["O", "8f", 0.1261, 0.1955, 0.4214], ["O", "8f", 0.1405, 0.0055, 0.7186], ["O", "8f", 0.1613, 0.1723, 0.9383], ["O", "8f", 0.2331, 0.4281, 0.6344]], "relaxed_in": "r²SCAN", "starting_structure": "a calculated one from the Open Quantum Materials Database"}, "ground_state": {"method": "r²SCAN", "program": "dft", "energy_above_hull_meV_per_atom": 0, "magnetic_order": "none"}, "notes_on_the_results": {"notes": ["By Löwdin's projections, In's p orbital along the axis of Vzz holds 0.35 electrons, and the two across it 0.37 each on average. These counts move charge from anions to cations, so they compare only between sites with like neighbours, and to about 0.03 electron. In our tests an imbalance of under 0.2 electron followed the gradient poorly.", "Where the asymmetry is near 1, Vzz's sign and axis say little."]}, "run_times": {"this_property": ["r²SCAN single point with electric field gradients (42 atoms, 72 k-points): 18 s on 16 vCPUs (AMD EPYC).", "r²SCAN single point (42 atoms, 72 k-points): 26 s on 16 vCPUs (AMD EPYC).", "Together these used 12 vCPU-minutes."]}}